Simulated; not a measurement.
{"formula": "CaBi2O3(TeO3)", "space_group": "R3", "property": "Bader charges", "method": {"name": "r²SCAN, with Bader's analysis of the density", "program": "our DFT code", "known_error": "In our tests on over 100 crystals, our DFT code's and VASP's mean charges of an element differed by 0.01 e in the median, and by about 0.3 e at most, in perchlorates, where our DFT code's match a calculation with all the electrons."}, "notes": ["A Bader charge is not an oxidation state: in a salt it's usually smaller, and in an alloy it also counts how the atoms share the space.", "Our own script averages the atoms' charges, and gives any maximum of the density on a bond between two like atoms of a non-metal or metalloid to those atoms.", "The values leave out spin–orbit coupling.", "The remaining notes are on the crystal's structure and ground state.", "With spin–orbit coupling a gap in r²SCAN is usually too narrow, so it needn't be nearer the real one than the gap without."], "values": {"mean_charges_e": {"Ca": 1.61, "Bi": 1.9, "Te": 2.34, "O": -1.29}, "mean_basin_volumes_Å3": {"Ca": 12.4, "Bi": 20.2, "Te": 16.9, "O": 14.8}}, "structure": {"cell": {"a": 6.134, "c": 14.572}, "sites": [["Ca", "3a", 0, 0, 0], ["Bi", "3a", 0, 0, 0.2179], ["Bi", "3a", 0, 0, 0.7398], ["Te", "3a", 0, 0, 0.5196], ["O", "9b", 0.0459, 0.7728, 0.6001], ["O", "9b", 0.0776, 0.3887, 0.7865]], "relaxed_in": "r²SCAN", "starting_structure": "a calculated one from the Alexandria database"}, "ground_state": {"method": "r²SCAN", "program": "our DFT code", "energy_above_hull_meV_per_atom": 110, "magnetic_order": "none"}, "notes_on_the_results": {"notes": ["The remaining notes are on the crystal's structure and ground state.", "Without spin–orbit coupling, a wide gap in r²SCAN of an oxide of Bi is typically within about 10% of the measured edge of absorption."]}, "run_times": {"this_property": ["Our DFT code, r²SCAN single point with Bader charges (10 atoms, 6×6×6 k-mesh): 16 s on 4 vCPUs (AMD EPYC)."]}}